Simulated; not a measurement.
{"formula": "Cs2NaLuI6", "space_group": "Fm-3m", "property": "electric field gradients and quadrupole couplings", "method": {"name": "r²SCAN+rVV10", "program": "dft", "known_error": "In our tests on 74 crystals, 83 quadrupole couplings of various elements lay typically 10% from the measured ones, and within 25% four times in five, though small ones can be far off."}, "notes": ["The gradients are for atoms at rest. Vzz is the tensor's principal value of largest size. A coupling is the size of eQVzz/h, for the isotope's tabulated quadrupole moment Q (Stone, IAEA, INDC(NDS)-0833, 2021).", "Spin–orbit coupling is left out, which can move the gradients at and beside Lu and I. In our tests it moved some heavy elements' by next to nothing, and Bi's in Bi₂Se₃ by over half.", "The remaining notes are on the crystal's structure and ground state.", "The gap of a halide in r²SCAN+rVV10 is typically 25 to 35% too narrow, by our tests.", "With spin–orbit coupling a gap in r²SCAN+rVV10 is usually too narrow, so it needn't be nearer the real one than the gap without."], "values": {"sites": {"Cs": {"Vzz_1e21_V_per_m2": 0.0}, "Na": {"Vzz_1e21_V_per_m2": 0.0}, "Lu": {"Vzz_1e21_V_per_m2": 0.0}, "I": {"Vzz_1e21_V_per_m2": 16.3, "asymmetry": 0.0, "Vzz_axis": "along ⟨100⟩ (along its bonds to Lu and Na)", "isotope": "127I", "quadrupole_coupling_size_MHz": 271, "highest_NQR_line_MHz": 81.2}}}, "structure": {"cell": {"a": 12.016}, "sites": [["Cs", "8c", 0.25, 0.25, 0.25], ["Na", "4a", 0, 0, 0], ["Lu", "4b", 0.5, 0.5, 0.5], ["I", "24e", 0.255, 0, 0]], "relaxed_in": "r²SCAN+rVV10", "starting_structure": "a guess, made by putting other elements into another crystal's structure, and relaxing or resizing it with learned potentials"}, "ground_state": {"method": "r²SCAN+rVV10", "program": "dft", "energy_above_hull_meV_per_atom": 11, "magnetic_order": "none"}, "notes_on_the_results": {"notes": ["Among the atoms of I, Vzz lies along 3 different directions.", "By Löwdin's projections, I's p orbital along the axis of Vzz holds 1.75 electrons, and the two across it 1.84 each on average. These counts move charge from anions to cations, so they compare only between sites with like neighbours, and to about 0.03 electron. In our tests an imbalance of under 0.2 electron followed the gradient poorly."]}, "run_times": {"this_property": ["r²SCAN+rVV10 single point with electric field gradients (10 atoms, 5×5×5 k-mesh): 22 s on 4 vCPUs (Intel Xeon).", "r²SCAN+rVV10 single point (10 atoms, 5×5×5 k-mesh): 25 s on 4 vCPUs (Intel Xeon).", "Together these used 3.1 vCPU-minutes."]}}